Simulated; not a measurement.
{"formula": "Cs2LiAl3F12", "space_group": "R-3m", "property": "point defect", "of": {"defect": "Li vacancy"}, "method": {"name": "DD-RSH-CAM supercell at one k-point, with the atoms held where r²SCAN left them after a search in PBEsol, and corrected for its size", "program": "VASP 6.6.1, with our DFT code for the band gap and the permittivities, and pydefect 0.10.1 for the correction"}, "notes": ["Charges from +1 to −1 were calculated, in a supercell of 72 atoms whose images lie 9.9 Å apart. There, at one mean-value k-point, away from Γ, VASP relaxed nine defect structures with PBEsol, and then, with r²SCAN, the best at each charge that the defect held. A relaxation stops, often at its first step in the second functional, once it is predicted to gain under 4 meV more in the first or 8 meV in the second, and that gain is counted. One that runs out of steps may have up to 50 meV left. The size correction (after Kumagai and Oba) uses a static permittivity of 5.5 to 8.2 by axis.", "VASP then ran DD-RSH-CAM on four of the defect's structures and on the perfect cell, with the atoms held. Those are the states that were stable in r²SCAN or might become so, and the hybrid hasn't tested any other charge. The valence-band top is the perfect cell's highest level, moved by r²SCAN's step from its k-point to the true top, and the gap of 14.0 eV is DD-RSH-CAM's by our DFT code. DD-RSH-CAM's share of exact exchange falls from 100% at short range to 48% at long range, which is the inverse of the crystal's electronic permittivity, and is half way between at 0.3 Å.", "In our tests on seven alkali halides, DD-RSH-CAM's gap was within 0.45 eV of the measured one in five, and 0.8 and 1.3 eV too wide in the two fluorides. So this gap may be too wide, and levels may lie nearer one edge or both than is given.", "The remaining notes are on the crystal's structure and ground state.", "The gap of a halide in r²SCAN is typically 25 to 35% too narrow, by our tests."], "caution": "Some of these results are doubtful; see the notes after them.", "values": {"host_band_gap_eV": 14.03, "stable_charges": [1, -1], "further_charges_may_be_stable": true, "transition_levels": [{"charges": "+1/-1", "above_valence_band_eV": 4.07, "below_conduction_band_eV": 9.95}]}, "structure": {"cell": {"a": 6.974, "c": 17.488}, "sites": [["Cs", "6c", 0, 0, 0.373], ["Li", "3a", 0, 0, 0], ["Al", "9d", 0.5, 0, 0.5], ["F", "18h", 0.1255, 0.8745, 0.1821], ["F", "18h", 0.1385, 0.8615, 0.9317]], "relaxed_in": "r²SCAN", "starting_structure": "a measured one from the Crystallography Open Database"}, "ground_state": {"method": "r²SCAN", "program": "our DFT code", "energy_above_hull_meV_per_atom": 0, "magnetic_order": "none"}, "notes_on_the_results": {"notes": ["As the Fermi level rises through the gap, the defect's charge goes from +1 to −1. (+1/−1) lies 4.07 eV above the valence-band top and 9.95 eV below the conduction-band bottom. It takes more than one electron at once, but there the charge 0 lies 0.05 eV higher, so near that a negative U isn't shown.", "Counting from the valence-band top, the study from r²SCAN's energies, in HSE06's gap of 9.6 eV, has (0/−1) at 3.13 eV. That puts (0/−1) 6.49 eV below HSE06's conduction-band bottom. That study's energy at a charge of 0 isn't plain r²SCAN's, whose self-interaction tends to spread a carrier. The trapped hole's energy is taken from its orbital, as calculated in the same structure without that carrier.", "At a charge of −1, its 6 nearest F (at first 2.06 Å away) move about 0.15 Å outwards. At a charge of +1, its 6 nearest F (at first 2.06 Å away) move by up to 0.2 Å outwards and 0.6 Å inwards, and two F have formed a bond of 1.39 Å.", "At a charge of +1, DD-RSH-CAM leaves a force of 3.3 eV/Å, net of any in the perfect cell, on an atom, so that state might gain up to some tenths of an eV by relaxing. With self-interaction taken out, the study in r²SCAN traps a hole 3.13 eV from the valence-band top, at a charge of 0. Methods can differ by half an eV or more on such a carrier, even on one structure.", "No starting structure put a second hole into the first one's distortion, so a state with two may lie lower than any here, which would deepen its level or add one."], "on_the_method": {"known_error": "This sort of defect wasn't checked systematically, but donors' levels deeper than 0.1 eV were 0.4 eV from measured ones on average, and anion vacancies' 0.2 eV."}}, "run_times": {"this_property": ["Our DFT code, r²SCAN DFPT permittivity and Born charges with their ground state (18 atoms, 50 k-points, further k-points of its own for the field's response): 17 s on 4 vCPUs (Intel Xeon 6975P-C).", "Our DFT code, RPA@r²SCAN dielectric matrix at one q-point with its ground state (18 atoms, 4 k-points, 1,024 empty bands, 150 eV screening cutoff): 16 s on 16 vCPUs (Intel Xeon).", "Our DFT code, DD-RSH-CAM single point (18 atoms, 3×3×3 k-mesh): 23 s on 16 vCPUs (AMD EPYC).", "Our DFT code, DD-RSH-CAM's screened stand-in single point with band energies (18 atoms, 3×3×3 k-mesh, bands at 1 k-point): 29 s on 16 vCPUs (Intel Xeon).", "Our DFT code, r²SCAN single point (18 atoms, 50 k-points): 7 s on 4 vCPUs (AMD EPYC).", "Our DFT code, HSE06 single point with band energies (18 atoms, 3×3×3 k-mesh, bands at 1 k-point): 25 s on 16 vCPUs (AMD EPYC).", "Our DFT code, r²SCAN single point with band energies (18 atoms, 108 k-points, bands at 4 k-points): 10 s on 4 vCPUs (AMD EPYC).", "Our DFT code, r²SCAN DFPT Γ-point phonons, permittivity and Born charges with their ground state (18 atoms, 50 k-points, further k-points of its own for the field's response): 27 s on 16 vCPUs (AMD EPYC).", "pydefect, finite-size charge corrections, 15 runs: 1 to 3 s each on 4 vCPUs, summing to 32 s.", "Its runs, timed or not, include those on the perfect crystal, and the semilocal search for the defect's structures."]}}